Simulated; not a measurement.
{"formula": "Ca2Cu3AuGe4", "space_group": "P-4m2", "property": "optical response and colour of a metal", "method": {"name": "r²SCAN", "program": "dft", "known_error": "In our tests on 21 metals, its reflectance near 633 nm missed the measured one by 4 percentage points in the median, but by 19 to 28 in copper, TiN and AuAl₂, and in an earlier test by 38 in VN."}, "notes": ["The spectrum is that of independent particles, without local fields or spin–orbit coupling. The free electrons' damping isn't calculated, but taken as 0.1 eV. The transitions between bands are smeared by 0.1 eV, and their lifetimes, which would smooth peaks and dips, are left out.", "A reflectance is a flat surface's at normal incidence, and the colour is that of its mirror reflection in daylight. They and ε are means over polarisations. The film is free-standing and has that mean ε, and the sunlight is AM1.5G. The sphere is far smaller than the wavelength, and a value for a range is a mean over photon energy. The dip is the lowest clear local minimum from 390 to 750 nm, and its place is only rough.", "r²SCAN puts the filled d bands of Cu too high, so any transitions from them begin too low, in a true metal by some tenths of an eV.", "The lowest plasmon is taken as the first energy at which ε₁ rises through zero with an ε₂ under 2, or under 5 if that zero is sharp. The strongest peak of energy loss can lie far higher. Over 8 eV ε₁ often grazes zero, so the plasmon can be many eV wide, and another zero could have counted. Its energy hasn't been tested against measurement."], "values": {"unscreened_plasma_energy_of_free_electrons_eV": 5.83, "least_unscreened_plasma_energy_over_polarisations_eV": 5.37, "polarisation_of_plasmon_and_onset": "across c", "lowest_plasmon_eV": 14.41, "interband_onset_eV": null, "reflectance_percent": {"450 nm": 33, "550 nm": 56, "633 nm": 70, "650 nm": 71}, "permittivity_at_633_nm": {"ε1": -10, "ε2": 8.7}, "dip_in_reflectance": {"wavelength_nm": 450, "reflectance_percent": 33}, "interband_ε2": {"0.5 eV": 43, "0.75 eV": 38, "1 eV": 23, "1.25 eV": 27, "1.5 eV": 20, "2 eV": 7.8, "3 eV": 10, "5 eV": 7.7}, "plasmonic_quality_−ε1/ε2_at_633_nm": 1.2, "colour_CIELAB": {"L*": 80, "a*": 5, "b*": 24, "C*": 25}, "sunlight_absorbed_by_an_opaque_piece_percent": 33, "daylight_through_a_10_nm_film_percent": 48, "width_of_hyperbolic_range_eV": 0.0, "absorption_of_a_small_sphere_in_water_um2_per_um3": {"400 to 700 nm": 26, "700 to 1350 nm": 4.4}, "mean_interband_ε2_from_800_to_2500_nm": 30}, "structure": {"cell": {"a": 4.171, "c": 10.333}, "sites": [["Ca", "2g", 0, 0.5, 0.2509], ["Cu", "1a", 0, 0, 0], ["Cu", "2g", 0, 0.5, 0.6285], ["Au", "1b", 0.5, 0.5, 0], ["Ge", "1c", 0.5, 0.5, 0.5], ["Ge", "1d", 0, 0, 0.5], ["Ge", "2g", 0, 0.5, 0.8577]], "relaxed_in": "r²SCAN", "starting_structure": "a calculated one from the Alexandria database"}, "ground_state": {"method": "r²SCAN", "program": "dft", "energy_above_hull_meV_per_atom": 59, "magnetic_order": "none"}, "notes_on_the_results": {"notes": ["The free electrons' plasma energy is 5.83 eV (6.1 across c and 5.4 along c). The plasmon is given for light polarised across c, where the crystal conducts best. That polarisation's ε₁ first rises through zero at 2.68 eV, but with an ε₂ of 6.6 that is too damped to count as a plasmon. The lowest zero that is sharp, or has little loss, is the plasmon at 14.41 eV.", "Up to 8 eV, the mean ε₂ of the transitions between bands has a local peak of 11 at 3.2 eV. For light polarised across c, the ε₂ of the transitions between bands is already over 1 at 0.3 eV, the lowest energy that is looked at, so no onset is given. A clear window, in which it stays under 1 just above the plasmon, is looked for only where the plasmon lies under 5 eV.", "At 633 nm, by axis, ε is −12 + 8.9i across c and −6.9 + 8.4i along c. Depending on the polarisation, it reflects 74% across c and 62% along c, a contrast of 13 points by the unrounded values.", "Between 0.5 and 5 eV, a small sphere of it in water absorbs with its most prominent peak at 2.44 eV, where its cross-section for each volume is 39 μm² per μm³ and ε is −3.5 + 6.0i for the polarisation that absorbs most. By 5 eV that cross-section has risen further, to 67. The sphere's plasmon needs ε₁ near −3.5 and a small ε₂.", "From 3.19 eV to 4.04 eV, ε₁ is negative for one polarisation and positive for another, and that is the widest of several such stretches. But to count as hyperbolic it has to be larger in size than ε₂ in both, and no such range is 0.05 eV wide. Within that stretch it comes nearest at 3.62 eV, where ε is −1.4 + 10i across c and 1.5 + 11i along c."]}, "run_times": {"this_property": ["r²SCAN single point with independent-particle optics (10 atoms, 384 k-points, 192-point k-mesh for the optics, 141 bands, k·p interpolation between the k-points): 93 s on 4 vCPUs (AMD EPYC)."]}}